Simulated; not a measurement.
{"formula": "HgS", "space_group": "P3_221", "property": "core-level shift in X-ray photoemission", "of": {"line": "S 2p", "reference": "2H-TaS₂, in space group 194"}, "method": {"name": "r²SCAN without spin–orbit coupling, with a core electron taken out of one atom in a supercell of 54 atoms, and the valence electrons relaxed (ΔSCF). Our own script subtracts the reference crystal's result", "program": "VASP 6.6.1, with our DFT code and pydefect 0.10.1 for a charged supercell's images", "known_error": "In our tests on 31 lines of mostly covalent crystals with a gap and no oxygen or halogen, it missed the measured shifts by 0.3 eV on average, usually too high, and by about 0.9 in diamond, AlN and ZnS, while in ionic oxides most shifts were about 1 eV too high."}, "notes": ["The hole leaves the supercell charged. The screening part includes a correction of +0.25 eV for its periodic images, with the electrons' permittivity of 7.1 to 8.8 that our DFT code gives in r²SCAN.", "Counted from the valence band's top, as the known error's measurements of such crystals are too, a shift tells as much of that top as of the atom's charge. Counted from the Fermi level, as most spectra are, the line would lie higher by up to that top's real distance from the conduction band. The top is r²SCAN's, whose error differs between kinds of state, so a small shift between two crystals with unlike tops may be the functional's.", "A positive shift is a higher binding energy than the reference's. The initial-state part is from the level's depth in the ground state, and the screening part is positive where the hole is screened less well than in the reference. Satellites, vibrations and surfaces are left out.", "The level's depth is from the crystal's own cell, and the screening part from two runs of the supercell with the same settings, with the hole and without. There the hole's atom is a species of its own, and the others may have softer PAW files.", "The reference was calculated at its measured structure.", "The remaining notes are on the crystal's structure and ground state.", "The gap in r²SCAN+rVV10 is typically 20 to 30% too narrow, by our tests."], "structure": {"cell": {"a": 4.161, "c": 9.534}, "sites": [["Hg", "3a", 0.2768, 0, "2/3"], ["S", "3b", 0.5076, 0, "1/6"]], "relaxed_in": "r²SCAN+rVV10", "starting_structure": "a measured one from the Crystallography Open Database"}, "values": {"binding_energy_from_the_valence_band_top_eV": 160.84, "binding_energy_shift_eV": 0.03, "initial_state_part_eV": -0.19, "screening_part_eV": 0.23, "counted_from": "the valence band's top", "reference_counted_from": "the Fermi level"}, "ground_state": {"method": "r²SCAN+rVV10", "program": "our DFT code", "energy_above_hull_meV_per_atom": 0, "magnetic_order": "none"}, "run_times": {"this_property": ["Our DFT code, r²SCAN DFPT permittivity and Born charges with their ground state (6 atoms, 144 k-points, 144-point k-mesh for the density and further k-points of its own for the field's response): 24 s on 4 vCPUs (AMD EPYC).", "pydefect, image-charge correction: 2 s on 4 vCPUs (AMD EPYC).", "Its runs, timed or not, include those on its reference."]}}